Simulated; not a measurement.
{"step": "HN(CH3)2* → CH3NHCH2* + H*", "face": "Ru(10-11)", "about": "Part of a network of reactions for the thermal atomic layer deposition of Ru on itself. The slab was cut from the crystal at rev-vdW-DF2's lattice (a = 2.711, c = 4.276 Å), and is 6.5 Å thick, with its lowest 50% of atoms held. In rev-vdW-DF2 its surface energy is 10% above that of the lowest face that was tried, (0001). In rev-vdW-DF2's tests of this slab with Cl, CO and an adatom, a finer k-mesh than the energies' moved an energy of adsorption by up to 0.02 eV (1.0%), a wider cell (where the site was the same) by 0.008 eV (0.4%), and more held layers by 0.09 eV (4.8%), where the percentages are of those energies' mean size.", "method": "Plane-wave PAW DFT in our DFT code. rev-vdW-DF2 made the structures and vibrations, from starts that learned potentials proposed, and r²SCAN+rVV10, optB88-vdW and RPBE are single points on those structures. optB88-vdW is close kin to rev-vdW-DF2, so their agreement shows little, and RPBE has no dispersion, so it binds large fragments too weakly. A star marks what is adsorbed. Each fragment is alone in its cell on a clean face, where a film that grows is crowded and rough. Energies are electronic, with no zero-point energy unless they say so. The slab is Ru56, with its lowest 28 atoms held, in a cell of 0.93 nm² by 25 Å, with a dipole correction. Its k-mesh is 2×2 shifted for structures and 3×3 for energies, which are extrapolated from a Gaussian smearing of 0.2 eV. Each energy had a search for lower electronic states. rev-vdW-DF2's also tested for a magnet, and the other methods have spin only where it found one. Wavenumbers are with the slab held still, so by the reduced mass the stretch of a bond to one of its atoms is too low, by up to about half where that atom is much the lighter. Reactants and products are each at their lowest found, and apart, from runs that aren't among those timed here. Free molecules and solids were relaxed in rev-vdW-DF2 too, in cells and meshes of their own, and each method has one cutoff for them and the slab. Atoms count as bonded within 1.22 times the sum of their covalent radii plus 0.1 Å, and hollows of different stacking aren't told apart.", "search": "The learned potential PET-MAD began 18 scans and 40 guesses with the bonds half made, and refined the lowest, which it also tried at 24 other places. Another learned potential climbed from 32 copies of the lowest tops. DFT tried 3 of the lowest paths, and a lower one may exist. Moves between sites and conformers are taken to be faster than the step. One calculator jumped between all these structures, which is the likely cause of any warning on its trajectory's energy.", "known_errors": ["Against 15 barriers of small molecules on Ru, Rh, Ir and NiAl, derived from measurements (three are those of functionals that match molecular beams, one of them RPBE), the mean absolute error was 0.41 eV (46% of the mean size) in rev-vdW-DF2, 0.50 (55%) in r²SCAN+rVV10, 0.35 (39%) in optB88-vdW and 0.16 (18%) in RPBE. On average rev-vdW-DF2 put the 7 from the gas 0.56 eV (77%) too low, the 5 splittings on the surface 0.29 eV (31%) too low and the 3 recombinations 0.28 eV (22%) too high. In rev-vdW-DF2, 29 differences between them of over 0.2 eV (0.87 on average) were 58% off, and 86% had the right sign. So rev-vdW-DF2 missed our pass mark (0.2 eV and 25%, with differences under 50% off and 85% right in sign). RPBE met it. Trends between faces are barely tested. No measured case had a halogen, a precursor or a large ligand, or was on Mo or a silicide.", "A random 162 steps were searched again on PET-MAD alone, about three times as hard and from another seed. In rev-vdW-DF2 its top was over 0.1 eV lower (about 14% of a typical barrier) in 24, and that much higher in 11. Only 10 of the lower ones were converged saddles that lead to the products, and those were at most 0.5 eV lower.", "As a test of the program alone, VASP made r²SCAN+rVV10 single points on the same structures for 1099 steps of smaller fragments without spin. Its barriers differed from our DFT code's by a mean 0.004 eV (0.6% of their mean size), and by at most 0.03."], "outcome": "The top is a saddle that was converged on DFT's forces, with a negative curvature along its mode. DFT relaxations from its two sides gave the structures before and after it. Those could stop at 0.05 eV/Å, so either may be a shelf and no true minimum.", "top_above_the_reactants_eV": {"rev-vdW-DF2": 0.54, "r²SCAN+rVV10": 0.55, "optB88-vdW": 0.64, "RPBE": 0.68, "range": "0.14 eV, 23% of their mean size (0.10 eV without RPBE)"}, "top_above_the_free_molecule_eV": {"rev-vdW-DF2": -0.97, "r²SCAN+rVV10": -1.13, "optB88-vdW": -0.91, "RPBE": 0.08, "range": "1.21 eV, 157% of their mean size (0.22 eV without RPBE)", "signs": "differ, but only by RPBE's"}, "reaction_energy_eV": {"rev-vdW-DF2": -0.48, "r²SCAN+rVV10": -0.6, "optB88-vdW": -0.31, "RPBE": -0.2, "range": "0.40 eV, 101% of their mean size (0.29 eV without RPBE)", "signs": "agree"}, "rates": {"about": "By transition-state theory, at kT/h over the highest in free energy of the top and the two sides, with no tunnelling, diffusion or count of equivalent paths. Where two fragments meet, a constant is per site, and is to be multiplied by both coverages. The adsorbate's atoms vibrate harmonically on a rigid slab, with imaginary modes and those under 50 cm⁻¹ raised to that, which understates the entropy of what is loosely bound.", "°C": [200, 300, 400], "forward": {"rev-vdW-DF2_zero_point_change_to_the_top_eV": -0.16, "rev-vdW-DF2_prefactor_over_the_top_at_300_°C_per_s": "1.5e+12", "log10_rate_constant_per_s": {"rev-vdW-DF2": [8.0, 8.8, 9.3], "r²SCAN+rVV10": [7.9, 8.7, 9.2], "optB88-vdW": [7.0, 8.0, 8.6], "RPBE": [6.6, 7.6, 8.3], "range": [1.4, 1.2, 1.0], "range_without_RPBE": [1.0, 0.8, 0.7]}}, "backward": {"rev-vdW-DF2_zero_point_change_to_the_top_eV": 0.02, "rev-vdW-DF2_prefactor_over_the_top_at_300_°C_per_s": "1.9e+13", "log10_rate_constant_per_s": {"rev-vdW-DF2": [2.1, 4.1, 5.5], "r²SCAN+rVV10": [0.7, 2.9, 4.5], "optB88-vdW": [2.9, 4.8, 6.1], "RPBE": [3.7, 5.4, 6.6], "range": [3.0, 2.5, 2.1], "range_without_RPBE": [2.2, 1.9, 1.6]}}, "from_the_gas": {"about": "Of an ideal gas that is trapped at every collision, and then either leaves or takes this step, on 15 sites a nm².", "collisions_per_site_and_s_at_10_Pa": [12000.0, 11000.0, 10000.0], "log10_chance_per_collision": {"rev-vdW-DF2": [0.0, 0.0, 0.0], "r²SCAN+rVV10": [0.0, 0.0, 0.0], "optB88-vdW": [0.0, 0.0, 0.0], "RPBE": [-4.7, -4.6, -4.5], "range": [4.7, 4.6, 4.5], "range_without_RPBE": [0.0, 0.0, 0.0]}}}, "in_rev-vdW-DF2": {"apart": {"HN(CH3)2*": "N to 1 Ru", "CH3NHCH2*": "C to 2 Ru; H to 1 Ru; N to 1 Ru", "H*": "H to 3 Ru"}, "along_the_path": {"before": {"eV_against_the_top_on_the_structures_mesh": -0.52, "parting_C7–H10_Å": 1.1, "bonded": "N to 1 Ru"}, "top": {"eV_against_the_top_on_the_structures_mesh": 0.0, "parting_C7–H10_Å": 1.47, "bonded": "N to 1 Ru; C to 1 Ru; H to 1 Ru"}, "after": {"eV_against_the_top_on_the_structures_mesh": -0.91, "parting_C7–H10_Å": 2.78, "bonded": "N to 1 Ru; C to 2 Ru; H to 1 Ru; H to 2 Ru"}}, "at_the_top": {"bonds_to_the_slab_Å": {"N5–Ru(s)": [2.19], "C7–Ru(s)": [2.28], "H10–Ru(s)": [1.72]}, "own_bonds_Å": {"C1–N5": 1.48, "N5–C7": 1.47}, "bader_charge_e": -0.03, "bader_charges_e": {"C1": 0.3, "N5": -0.96, "C7": 0.13}, "work_function_eV": {"clean": 5.2, "with_it": 4.06}, "d_band_centre_of_the_bonded_atoms_when_clean_eV": -1.37, "largest_move_of_a_slab_atom_Å": 0.09, "wavenumbers_cm-1": "991i 53 116 133 205 252 332 361 486 635 756 880 947 1030 1043 1108 1159 1217 1382 1389 1406 1434 1437 1706 2918 2922 2991 3006 3034 3299", "structure_Å": "C1 0.00 0.00 3.17; H2 -1.07 0.17 2.97; H3 0.25 0.35 4.19; H4 0.20 -1.08 3.09; N5 0.80 0.72 2.16; H6 1.79 0.48 2.27; C7 0.66 2.18 2.23; H8 1.26 2.61 3.06; H9 -0.39 2.45 2.39; H10 1.67 2.72 1.30; Ru(s) 0.48 0.16 0.06; Ru(s) 0.47 2.90 0.08"}}, "notes": ["No barrier was sought between the gas and its adsorbed state."], "run_times": ["a search for a fragment's poses with the learned potential PET-MAD (66 atoms): 388 s on 16 vCPUs (AMD EPYC).", "a search for a step's saddles with the learned potential PET-MAD (66 atoms): 597 s on 16 vCPUs (AMD EPYC).", "rev-vdW-DF2 search for a saddle and its ends in our DFT code, with the learned potential PET-MAD choosing the steps (66 atoms): 1,957 s on 16 vCPUs (Intel Xeon).", "rev-vdW-DF2 relaxation of a slab in our DFT code (56 atoms): 27 s on 16 vCPUs (AMD EPYC).", "rev-vdW-DF2 single point on a slab in our DFT code, with a search for lower electronic states, 3 runs (56 to 66 atoms): 19 to 386 s each on 16 vCPUs (AMD EPYC).", "r²SCAN+rVV10 single point on a slab in our DFT code, with a search for lower electronic states, 2 runs (56 to 66 atoms): 107 to 164 s each on 16 vCPUs (AMD EPYC).", "optB88-vdW single point on a slab in our DFT code, with a search for lower electronic states, 2 runs (56 to 66 atoms): 64 to 68 s each on 16 vCPUs (AMD EPYC, Intel Xeon).", "RPBE single point on a slab in our DFT code, with a search for lower electronic states, 2 runs (56 to 66 atoms): 29 to 102 s each on 16 vCPUs (AMD EPYC, Intel Xeon).", "searches for saddles and their ends with a learned potential, and not DFT (66 atoms): 27 s on one shared H100.", "rev-vdW-DF2 force constants of an adsorbate by finite differences in our DFT code, 2 runs (66 atoms): 525 to 1,291 s each on 16 vCPUs (Intel Xeon)."]}